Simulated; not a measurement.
{"formula": "GaTaO4", "space_group": "Cmmm", "property": "band gap under pressure", "method": {"name": "r²SCAN, from cells of slightly less and more volume with the shape and atoms relaxed, at 0 K", "program": "dft", "known_error": "In our tests of r²SCAN on nine mostly stiff crystals without moments, the gap's dE/d ln V was on average 1.0 eV from the measured one and its dE/dP 7 meV per GPa, though a soft crystal's error per GPa can be many times that."}, "notes": ["The slopes leave out spin–orbit coupling, which can change them.", "The remaining notes are on the crystal's structure and ground state.", "The gap in r²SCAN is typically 20 to 30% too narrow, by our tests."], "caution": "Some of these results are doubtful; see the notes after them.", "structure": {"cell": {"a": 6.472, "b": 6.667, "c": 3.025}, "sites": [["Ga", "2a", 0, 0, 0], ["Ta", "2c", 0.5, 0, 0.5], ["O", "4h", 0.1956, 0, 0.5], ["O", "4i", 0, 0.3061, 0]], "relaxed_in": "r²SCAN", "starting_structure": "a calculated one from the Alexandria database"}, "values": {"gap_slope_with_pressure_meV_per_GPa": 1.4, "gap_slope_with_log_volume_eV": -0.3, "least_direct_gap_slope_with_log_volume_eV": -0.3, "hydrostatic_bulk_modulus_GPa": 206}, "ground_state": {"method": "r²SCAN", "program": "dft", "energy_above_hull_meV_per_atom": 30, "band_gap_eV": 2.54, "band_gap_with_spin_orbit_eV": 2.54, "magnetic_order": "none"}, "notes_on_the_results": {"notes": ["With 2% less and more volume (steps of 0.02 in ln V), and the shape and atoms relaxed, the pressure changes by +4.42 and −3.84 GPa, which is a bulk modulus of 206 GPa. Each 1% of volume changes a by 0.28%, b by 0.59% and c by 0.13%.", "The r²SCAN gap changes by +10 meV when squeezed and by −2 meV when stretched, so dE/d ln V is −0.30 eV and dE/dP is 1.4 meV per GPa. The two sides differ, so that slope is rough.", "The gap stays direct, so the least direct gap has nearly the same slope.", "A slope of under 1 eV in the volume is within the method's error, so even its sign is unsure.", "The remaining notes are on the crystal's structure and ground state.", "The crystal lies 30 meV per atom above another structure of this formula, one built by analogy with a form of InTaO₄, in space group P2/c."]}, "run_times": {"this_property": ["r²SCAN relaxation in a fixed cell, 6 runs (6 atoms, 576 k-points): from 8 s (1 step) to 15 s (4 steps) on 4 vCPUs (AMD EPYC), summing to 70 s.", "r²SCAN single point with band energies, 3 runs (6 atoms, 128 k-points): from 6 s to 7 s (both of those: bands at 85 k-points) on 4 vCPUs (AMD EPYC), summing to 19 s.", "Together these used 5.9 vCPU-minutes."]}}